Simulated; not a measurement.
{"formula": "PbB4O7", "space_group": "Pmn2_1", "property": "point defect", "of": {"defect": "Bi on Pb's site"}, "method": {"name": "r²SCAN supercell at one k-point, searched from several starting structures in PBEsol, corrected for its size, and set against HSE06's band edges", "program": "VASP 6.6.1, with our DFT code for the band edges and the permittivity, and pydefect 0.10.1 for the correction"}, "notes": ["Charges from +1 to −1 were calculated, in a supercell of 120 atoms whose images lie 9.6 Å apart. There, at one mean-value k-point, away from Γ, VASP relaxed twelve defect structures with PBEsol, and then, with r²SCAN, the best at each charge that the defect held. A relaxation stops, often at its first step in the second functional, once it is predicted to gain under 4 meV more in the first or 8 meV in the second, and that gain is counted. One that runs out of steps may have up to 50 meV left. The size correction (after Kumagai and Oba) uses a static permittivity of 12 to 22 by axis.", "Spin–orbit coupling is left out, and could move a level in the 6p shell of Bi by half an eV or more, though hardly one in its 6s shell.", "The remaining notes are on the crystal's structure and ground state.", "The gap in r²SCAN is typically 20 to 30% too narrow, by our tests.", "With spin–orbit coupling a gap in r²SCAN is usually too narrow, so it needn't be nearer the real one than the gap without."], "values": {"host_band_gap_eV": 5.63, "stable_charges": [1, 0, -1], "further_charges_may_be_stable": true, "transition_levels": [{"charges": "+1/0", "above_valence_band_eV": 4.28, "below_conduction_band_eV": 1.35}, {"charges": "0/-1", "above_valence_band_eV": 4.99, "below_conduction_band_eV": 0.64}], "formation_energy_with_fermi_level_at_valence_band_top_eV": {"+1": -2.44, "0": 1.83, "-1": 6.82}, "formation_energy_with_fermi_level_in_mid_gap_eV": 0.37, "growth_for_these_energies": {"favours_the_defect": "most", "chemical_potentials_from_elements_at_0_K_eV": {"Bi": 0.0, "Pb": -0.99}, "in_equilibrium_with": ["elemental Bi", "solid B₂O₃ from the Materials Project", "solid BiB₃O₆ from the Materials Project"]}, "unpaired_electrons": {"+1": 0, "0": 1, "-1": 2}, "capture_of_a_carrier": {"charge_before": 0, "captures": "hole", "zero_phonon_line_eV": 4.28, "relaxation_energy_eV": 1.08, "mean_phonon_energy_meV": 78, "huang_rhys_factor": 13.8, "classical_barrier_to_nonradiative_capture_eV": 2.36, "emission_peak_if_radiative_eV": 3.2, "emission_width_at_300_K_eV": 0.72}}, "structure": {"cell": {"a": 10.858, "b": 4.46, "c": 4.249}, "sites": [["Pb", "2a", 0, 0.1962, 0], ["B", "4b", 0.1221, 0.6741, 0.4926], ["B", "4b", 0.2485, 0.8233, 0.9653], ["O", "2a", 0, 0.7641, 0.3852], ["O", "4b", 0.1367, 0.7304, 0.8245], ["O", "4b", 0.1446, 0.3609, 0.419], ["O", "4b", 0.2194, 0.872, 0.3197]], "relaxed_in": "r²SCAN", "starting_structure": "a measured one from the Crystallography Open Database"}, "ground_state": {"method": "r²SCAN", "program": "our DFT code", "energy_above_hull_meV_per_atom": 0, "magnetic_order": "none"}, "notes_on_the_results": {"notes": ["Aligned by the mean electrostatic potential, HSE06's valence-band top lies 0.65 eV below r²SCAN's, and its conduction-band bottom 0.17 eV above r²SCAN's, whose gap is 4.80 eV with the supercell's settings. These values leave out spin–orbit coupling, which narrows the ground state's gap by 0.58 eV. Unless it is said below, a deep level stays put while those edges move, so its depth changes by that edge's shift.", "At a charge of +1, it has 10 O at 2.29 to 3.10 Å, where Pb had 10 O at 2.48 to 3.02 Å. At a charge of 0, with one unpaired electron and 77% of the atoms' spin on one Bi, it has 10 O at 2.39 to 3.11 Å, where Pb had 10 O at 2.48 to 3.02 Å. At a charge of −1, with two unpaired electrons and 78% of the atoms' spin on one Bi, it has 15 O at 2.63 to 3.18 Å and 2 B at 3.15 Å, where Pb had 15 O at 2.48 to 3.25 Å and 2 B at 3.17 Å.", "At a charge of 0 the defect can capture a hole from the valence-band top, which frees 4.28 eV. The atoms then move, by 2.8 amu^½ Å in mass-weighted distance, and give 1.08 eV to phonons, so the emission peaks at 3.20 eV. Of that relaxation, 0.38 eV is the correction for the cell's size, mostly for the ions' polarisation beyond it. The motion and its forces are only those within the cell. By the forces that set off that motion, the phonons' mean energy is 78 meV, and so the Huang–Rhys factor is 14. That makes the band 0.68 eV wide at half its height in the cold, and 0.72 eV at 300 K. The two states' parabolas cross 2.4 eV up, which is the classical barrier to capture without light. Any error in HSE06's gap passes into these energies. Stiff modes rule the phonons' mean energy, so the Huang–Rhys factor is a lower bound. The hole is taken from its band's edge, though by this method it first traps itself in this crystal, by 0.31 eV, which would lower the zero-phonon line by as much. In our tests in GaN, this method's emission peaks were 0.15 to 0.9 eV too low.", "O₂ is taken as no richer than at 1000 K and 1 bar, and all else is at 0 K. With the Fermi level less than 2.44 eV above the valence-band top its energy is below zero, so it would form until it had pushed the Fermi level back.", "No charge more positive than +1 was calculated, so this Bi was never pentavalent, and a level may be missing low in the gap. Each charge's spin was chosen at a k-point that splits degenerate levels, and in PBEsol unless another came close there, so a higher one may be the true one. Only the nearest neighbours are listed, so longer bonds may be left out. In such a compound of Pb, HSE06's gap may be too wide as well as too narrow, and the levels' depths err with it. The edges' error also passes into the formation energies of charged states, and of those with a shallow or localised carrier."], "on_the_method": {"known_error": "Twenty donors' levels were 0.15 eV from measured ones on average, but the seven deeper than 0.1 eV were 0.4 off and the worst 1.4; formation energies were 0.5 eV off for Schottky and Frenkel pairs, nearly all in halides, and a like calculation of neutral oxygen vacancies was 0.8 eV off."}}, "run_times": {"this_property": ["Our DFT code, r²SCAN single point (24 atoms, 60 k-points): 11 s on 4 vCPUs (AMD EPYC).", "Our DFT code, HSE06 single point with band energies (24 atoms, 36 k-points, bands at 3 k-points): 42 s on 16 vCPUs (AMD EPYC).", "Our DFT code, r²SCAN single point with band energies (24 atoms, 147 k-points, bands at 4 k-points): 23 s on 4 vCPUs (Intel Xeon).", "Our DFT code, r²SCAN DFPT Γ-point phonons, permittivity and Born charges with their ground state (24 atoms, 60 k-points, further k-points of its own for the field's response): 50 s on 16 vCPUs (AMD EPYC).", "pydefect, finite-size charge corrections, 13 runs: 1 to 2 s each on 4 vCPUs (AMD EPYC), summing to 14 s.", "Its runs, timed or not, include those on the perfect crystal, and any on an element, but not those behind its hull of competing phases."]}}